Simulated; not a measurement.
{"reaction": "SnH3(NHMe) → SnH4 + HN=CH2", "what": "β-Hydride elimination from NHMe in trihydrido(methylamido)tin, in the gas", "ligands": {"NHMe": "methylamido"}, "about": "Each species is calculated as one uncharged molecule in vacuum, in its lowest form found, whatever its form in a real solid, liquid or vapour. Molecules are chosen to fill series, and some have never been made.", "series": ["β-Hydride elimination from NHMe in MH3(NHMe), in the gas", "β-Hydride elimination from X in SnH3X, in the gas", "β-Hydride elimination from NHMe in Sn(NHMe)Z3, in the gas"], "method": {"program": "The DFT code, in Gaussian basis sets, with all electrons and scalar relativity (X2C).", "structures": "Shapes, conformers and spins were searched with the learned potential OrbMol-v2. The lowest few of each spin were then relaxed in PBE0-D3(BJ), which also gave the harmonic vibrations. That used x2c-TZVPPall on C and H, and the energies' basis on other atoms.", "energies": "Single points on those structures, each with a search for lower electronic states, in x2c-TZVPPall (quadruple zeta from K on) with added diffuse functions, and with no counterpoise correction. Open shells are unrestricted, and so is a singlet where that lowers it. Each species has the spin that is lowest in ωB97M-V, which is the main method. ωB97M(2) is a double hybrid.", "CCSD(T)": "On restricted Hartree–Fock orbitals, in x2c-TZVPPall, plus MP2's change on going to x2c-QZVPPall with added diffuse functions. Hf to Hg instead have cc-pwCVTZ-PP and cc-pwCVQZ-PP, with core potentials. The valence is correlated, with any shells just under it, and the rest is frozen. It isn't extrapolated to a complete basis.", "thermal_terms": "An ideal gas at 1 bar, of rigid rotors with PBE0-D3(BJ)'s unscaled harmonic vibrations. The entropy of modes under about 100 cm⁻¹ is damped by Grimme's formula. Only one conformer counts, so entropies and free energies of floppy molecules are rough. All the methods share these terms, and the spin–orbit shift.", "charges_and_bond_orders": "Intrinsic charges and spin populations come from the DFT code's own form of intrinsic atomic orbitals, and bond orders are Wiberg–Mayer indices in similar orbitals.", "spin_orbit_coupling": "Its shift is that of self-consistent two-component PBE0, in a triple-zeta basis with spin–orbit core potentials on heavy atoms. A light degenerate radical has its first-order lowering instead, and a free F, Cl or Br atom has its hydride's shift plus that lowering (an atom's from the DFT code's built-in PBE atom)."}, "check_against_measurements": "This kind of step is unchecked, as the check had no such case. On 16 measured enthalpies of reductive elimination (of H2, CH4, SiH4 or a halogen, mostly from groups 13 and 14), ωB97M-V is off by a mean of 11 kJ/mol (3.7%), and passes the marks that were set beforehand.", "check_of_the_search": "Of 139 random reactions that were searched again, with 2.5 times the effort and other random starts, 0 of 263 species and 2 of 32 saddles came out over 4 kJ/mol lower. The largest fall in a barrier was 41 kJ/mol (13%). The reaction enthalpies moved by a mean of 0.1 kJ/mol (0.04%). That leaves out 1 whose repeat hadn't ended.", "products_less_reactants": {"enthalpy_at_298_K_kJ_per_mol": {"ωB97M-V": 90.5, "PBE0-D3(BJ)": 101.8, "r²SCAN-D4": 96.7, "ωB97M(2)": 92.7, "CCSD(T)": 88.9}, "agreement": "The 5 values agree on its sign. They span 13 kJ/mol, or 14% of ωB97M-V's.", "its_parts_kJ_per_mol": {"ωB97M-V electronic energy": 107.7, "spin–orbit shift": -0.1, "PBE0-D3(BJ) zero-point energy": -20.2, "heating to 298 K": 3.2}, "PBE0-D3(BJ)_entropy_at_298_K_J_per_mol_K": 126, "ωB97M-V_Gibbs_energy_at_1_bar_kJ_per_mol": {"298 K": 53, "500 K": 27, "700 K": 2}, "D3(BJ)_dispersion's_part_of_PBE0's_value_kJ_per_mol": 6.7}, "barrier": {"path": "One step, in the reactant's spin, in which a hydrogen moves from the ligand's β carbon to the centre, through a four-membered ring. No other mechanism was searched, and one may be faster.", "search": "It's the lowest found in 16 tries with the learned potential OrbMol-v2, refined in PBE0-D3(BJ). It was followed downhill to both sides in PBE0-D3(BJ) too.", "check_against_measurements": "This reaction counts as unchecked, as the check had too few cases like it. A check on 9 measured activation energies (of β-hydride elimination from alkyls of B, Al and Ga, and of the decay of SiH4, Si2H6 and GeH4) missed its marks, as only 5 gave a saddle in PBE0. With ωB97M-V added for such saddles, 9 of the same cases give one, and ωB97M-V is off by a mean of 10 kJ/mol (6.3%), and most on Si2H6, whose saddle lies under its products. Its changes between like molecules are 83% off, and too few are clear for a verdict.", "from_the_separate_reactants_to_the_saddle_without_tunnelling": {"enthalpy_at_298_K_kJ_per_mol": {"ωB97M-V": 270.6, "PBE0-D3(BJ)": 261.9, "r²SCAN-D4": 252.2, "ωB97M(2)": 276.7, "CCSD(T)": 274.5}, "agreement": "The 5 values agree on its sign. They span 25 kJ/mol, or 9% of ωB97M-V's.", "its_parts_kJ_per_mol": {"ωB97M-V electronic energy": 287.4, "spin–orbit shift": 0.0, "PBE0-D3(BJ) zero-point energy": -15.2, "heating to 298 K": -1.7}, "PBE0-D3(BJ)_entropy_at_298_K_J_per_mol_K": -14, "ωB97M-V_Gibbs_energy_at_1_bar_kJ_per_mol": {"298 K": 275, "500 K": 277, "700 K": 279}, "D3(BJ)_dispersion's_part_of_PBE0's_value_kJ_per_mol": -0.8}, "saddle_in_PBE0-D3(BJ)": {"imaginary_wavenumber_cm⁻¹": 1006, "breaking": [{"bond": "C–H", "length_Å": 1.453, "order": 0.43}, {"bond": "Sn–N", "length_Å": 2.384, "order": 0.26}], "forming": [{"bond": "Sn–H", "length_Å": 1.92, "order": 0.36}], "moving_hydrogen's_intrinsic_charge_e": -0.1, "centre's_intrinsic_charge_e": 0.9, "atoms_Å": "Sn 0.000 0.000 0.000; H 0.519 -0.848 -1.383; H -0.662 1.504 -0.634; H 0.940 0.426 1.355; C -1.485 -1.826 0.950; N -0.175 -2.128 1.061; H -2.172 -1.846 1.803; H -1.741 -0.418 0.693; H -1.977 -2.149 0.031; H 0.130 -2.039 2.024"}}, "rates": {"method": "Transition-state theory for this one path, with no tunnelling or recrossing. It's capped where the step or its reverse would outrun the collisions of hard spheres 5 Å across. It's the forward rate alone, in the high-pressure limit, so a small molecule at a reactor's pressure can be far slower, and a surface far faster. The rates aren't checked against measurements, and an error of 10 kJ/mol changes one 8-fold at 300 °C. The methods share their entropies, whose error can be tenfold too, and isn't in the spread.", "200 °C": {"log10_of_the_rate_per_s": {"ωB97M-V": -17.5, "PBE0-D3(BJ)": -16.6, "r²SCAN-D4": -15.5, "ωB97M(2)": -18.2, "CCSD(T)": -18.0}, "spread_across_methods_in_powers_of_ten": 2.7, "in_ωB97M-V": {"set_by": "the saddle", "ΔH_kJ_per_mol": 270, "log10_of_the_prefactor_of_exp(−ΔH/RT)_per_s": 12.3}}, "300 °C": {"log10_of_the_rate_per_s": {"ωB97M-V": -12.2, "PBE0-D3(BJ)": -11.4, "r²SCAN-D4": -10.6, "ωB97M(2)": -12.8, "CCSD(T)": -12.6}, "spread_across_methods_in_powers_of_ten": 2.2, "in_ωB97M-V": {"set_by": "the saddle", "ΔH_kJ_per_mol": 270, "log10_of_the_prefactor_of_exp(−ΔH/RT)_per_s": 12.4}}, "400 °C": {"log10_of_the_rate_per_s": {"ωB97M-V": -8.5, "PBE0-D3(BJ)": -7.8, "r²SCAN-D4": -7.1, "ωB97M(2)": -9.0, "CCSD(T)": -8.8}, "spread_across_methods_in_powers_of_ten": 1.9, "in_ωB97M-V": {"set_by": "the saddle", "ΔH_kJ_per_mol": 270, "log10_of_the_prefactor_of_exp(−ΔH/RT)_per_s": 12.4}}}, "species": [{"species": "SnH3(NHMe)", "name": "trihydrido(methylamido)tin", "formula": "CH7NSn", "spin": "singlet", "starts_relaxed": {"by the learned potential": 16, "by DFT, until clearly higher": 2}, "in_PBE0-D3(BJ)": {"bonds_to_the_centre": [{"ligand": "H", "count": 2, "distances_Å": {"Sn–H": 1.707}, "bond_order": 0.94, "relaxed_force_constant_N_per_m": 221, "ligand's_intrinsic_charge_e": -0.15}, {"ligand": "H", "count": 1, "distances_Å": {"Sn–H": 1.72}, "bond_order": 0.9, "relaxed_force_constant_N_per_m": 208, "ligand's_intrinsic_charge_e": -0.17}, {"ligand": "NHMe", "count": 1, "distances_Å": {"Sn–N": 2.03}, "bond_order": 0.85, "relaxed_force_constant_N_per_m": 264, "ligand's_intrinsic_charge_e": -0.37}], "angles_degrees": {"H–Sn–H": [109, 111, 113], "H–Sn–N": [106, 112]}, "centre's_charge_e": {"intrinsic": 0.83, "Bader": 1.59}, "dipole_moment_D": 0.75, "highest_filled_level_eV": -6.52, "orbital_gap_eV": 6.16, "zero_point_energy_kJ_per_mol": 193.4, "entropy_at_298_K_J_per_mol_K": 329, "strongest_harmonic_infrared_bands_[cm⁻¹,km/mol]": [[506, 108], [689, 110], [1892, 189], [1953, 268], [2977, 95]], "atoms_Å": "Sn 0.000 0.000 0.000; H -0.119 -0.185 -1.693; H -0.956 1.340 0.498; H 1.613 0.179 0.525; C -2.052 -2.121 0.551; N -0.670 -1.747 0.788; H -2.799 -1.474 1.033; H -2.256 -2.110 -0.522; H -2.232 -3.144 0.895; H -0.429 -1.847 1.764"}}, {"species": "SnH4", "name": "tin tetrahydride", "formula": "H4Sn", "spin": "singlet", "starts_relaxed": {"by the learned potential": 16, "by DFT, until clearly higher": 3}, "in_PBE0-D3(BJ)": {"bonds_to_the_centre": [{"ligand": "H", "count": 4, "distances_Å": {"Sn–H": 1.706}, "bond_order": 0.96, "relaxed_force_constant_N_per_m": 222, "ligand's_intrinsic_charge_e": -0.14}], "angles_degrees": {"H–Sn–H": [109, 110]}, "centre's_charge_e": {"intrinsic": 0.55, "Bader": 1.38}, "dipole_moment_D": 0.0, "highest_filled_level_eV": -9.16, "orbital_gap_eV": 8.84, "zero_point_energy_kJ_per_mol": 68.0, "entropy_at_298_K_J_per_mol_K": 229, "strongest_harmonic_infrared_bands_[cm⁻¹,km/mol]": [[682, 427], [1955, 525]], "atoms_Å": "Sn 0.000 0.000 0.000; H 1.240 -0.938 -0.701; H 0.524 1.616 0.150; H -0.377 -0.620 1.543; H -1.387 -0.060 -0.990"}}, {"species": "HN=CH2", "name": "methanimine", "formula": "CH3N", "smiles": "C=N", "spin": "singlet"}], "run_times": ["search over shapes, conformers and spins, with the learned potential OrbMol-v2, 3 runs (5 to 10 atoms): 14 to 23 s each on 4 vCPUs (AMD EPYC).", "PBE0-D3(BJ) relaxations and vibrations, in the DFT code, 3 runs (5 to 10 atoms): 31 to 130 s each on 4 vCPUs (AMD EPYC).", "single points in four functionals, with PBE0's charges and bond orders, in the DFT code, 4 runs (5 to 10 atoms): 21 to 70 s each on 4 vCPUs (AMD EPYC).", "PBE0 single points without and with spin–orbit coupling, in the DFT code, 4 runs (5 to 10 atoms): 6 to 9 s each on 4 vCPUs (AMD EPYC).", "CCSD(T) in a triple-zeta basis, and MP2 in a quadruple-zeta one, in the DFT code, 2 runs (10 atoms): 25 to 38 s each on 8 vCPUs (AMD EPYC).", "CCSD(T) in a triple-zeta basis, and MP2 in a quadruple-zeta one, in the DFT code, 2 runs (5 atoms): 10 to 11 s each on 4 vCPUs (AMD EPYC).", "search for the saddle point, with the learned potential OrbMol-v2 (10 atoms): 166 s on 4 vCPUs (AMD EPYC).", "PBE0-D3(BJ) saddle search and vibrations, in the DFT code (10 atoms): 190 s on 4 vCPUs (AMD EPYC)."]}